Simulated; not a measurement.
{"formula": "TiCoSn", "space_group": "F-43m", "property": "relaxed structure and ground state", "method": {"name": "PBE", "program": "dft", "in_general": "The crystal is relaxed with density functional theory in a plane-wave PAW code, using PBE, a GGA functional, with spin. DFT starts from a learned potential's guess (PET-MAD or PET-OMat) where that lies near the starting structure, and from the starting structure too where the guess goes far. A few collinear magnetic orders are tried wherever a moment survives, and the relaxation keeps the starting symmetry unless such an order lowers it. All this is at 0 K, for perfectly ordered crystals, without zero-point energy, spin–orbit coupling, a Hubbard U or long-range dispersion forces."}, "caution": "Some of these results are doubtful; see the notes after them.", "values": {"volume_Å3_per_atom": 17.58, "density_g_per_cm3": 7.1, "formation_energy_eV_per_atom": -0.318, "band_gap_eV": 0.0, "magnetic_order": "ferromagnetic", "net_spin_moment_μB_per_formula_unit": 0.81, "largest_atomic_spin_moment_μB": 0.34}, "structure": {"cell": {"a": 5.953}, "sites": [["Ti", "4a", 0, 0, 0], ["Co", "4c", 0.25, 0.25, 0.25], ["Sn", "4b", 0.5, 0.5, 0.5]], "relaxed_in": "PBE", "starting_structure": "a calculated one from the Materials Project", "before_relaxation": {"space_group": "F-43m", "cell": {"a": 5.951}, "sites": [["Ti", "4a", 0, 0, 0], ["Co", "4c", 0.25, 0.25, 0.25], ["Sn", "4b", 0.5, 0.5, 0.5]]}}, "notes_on_the_results": {"notes": ["Relaxed TiCoSn: space group F-43m, 3 atoms in the primitive cell, 17.58 Å³ per atom, 7.10 g/cm³", "Neighbours: Ti has 4 Co at 2.58 Å and 6 Sn at 2.98 Å. Co has 4 Ti at 2.58 Å and 4 Sn at 2.58 Å. Sn has 4 Co at 2.58 Å and 6 Ti at 2.98 Å.", "Formation energy: −0.318 eV per atom, from hcp Ti (space group P6_3/mmc), ferromagnetic hcp Co (space group P6_3/mmc) and grey Sn (space group Fd-3m).", "Magnetism: ferromagnetic, with a net moment of 0.81 μB per formula unit (μ₀M = 0.180 T). The moments within atomic spheres, whose radii are about 0.4 of each atom's shortest bond and so grow with it, are Ti 0.26, Co 0.34 μB. DFT often gives a metal weak moments that the real one lacks, so these may not be real.", "This is the lowest state found from six collinear starts. On the structure relaxed from parallel spins, rougher runs with fewer k-points give the states these energies in meV per Ti or Co atom: parallel, 0; no moments, +7.6. With each relaxed and with the full k-points, the best other state lies 5.4 meV per Ti or Co atom higher.", "Band gap (PBE): none, so it is a metal. The density of states at the Fermi level, averaged over about 0.1 eV, is 1.59 per eV per atom. Its spin polarisation is 45%, in favour of the minority spin. It isn't a half-metal: the majority spin has a gap of 0.82 eV, but the Fermi level lies 0.11 eV below it."]}, "run_times": {"this_calculation": ["The learned potential PET-OMat, first guess at the structure, which DFT may not use (3 atoms): 9 s on 4 vCPUs (AMD EPYC).", "PBE single point, 8 runs: from 5 s (3 atoms, 6×6×6 k-mesh, spin-polarised) to 28 s (6 atoms, 432 k-points, spin-polarised, light settings) on 4 vCPUs (Intel Xeon), summing to 88 s.", "PBE relaxation, 3 runs (3 atoms): from 9 s (9×9×9 k-mesh, spin-polarised, 4 steps) to 28 s (16×16×16 k-mesh, spin-polarised, 4 steps) on 4 vCPUs (Intel Xeon), summing to 60 s.", "PBE single point with band energies, 3 runs (3 atoms, 16×16×16 k-mesh, spin-polarised): from 23 s (bands at 19 k-points) to 27 s (bands at 145 k-points) on 4 vCPUs (Intel Xeon), summing to 74 s.", "Together these used 15 vCPU-minutes."]}}